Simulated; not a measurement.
{"formula": "Y2HfZn6", "space_group": "P6/mmm", "property": "relaxed structure and formation energy", "method": {"name": "r²SCAN", "program": "dft", "known_error": "On alloys and other crystals with few anions or none in our tests, it missed measured formation enthalpies by 0.05 eV per atom and volumes by 1.5% on average. Its competing phases and elements may have used any of our builds. Put on one zero, their energies agreed within 0.13 meV per atom in nine of ten, but about one magnetic run in fifty ended in another state."}, "notes": ["A learned potential took the relaxation's first steps, and DFT finished it. No distortion of lower symmetry was looked for, except any that an order of spins or orbitals brings, so the crystal may be unstable against one.", "The values with spin–orbit coupling rest on a further run, with no atom moved and the spins started along c. All the others leave it out.", "The hull is built from a list of measured and predicted phases of these elements, in the same method. Most of those were relaxed by a learned potential and then loosely by DFT, which in a few left the potential's cell as it was.", "In our tests the cohesive energies of 22 transition metals missed by 0.4 eV per atom on average, and a compound carries its elements' errors in proportion.", "The states at the Fermi level are averaged over about 0.1 eV.", "The formation energy is relative to hcp Y (ferromagnetic in r²SCAN, unlike the real metal; the moments lower that metal by about 40 meV per Y atom), hcp Hf and hcp Zn.", "Our list of phases has no other structure of this formula, so none was compared."], "caution": "Some of these results are doubtful; see the notes after them.", "structure": {"cell": {"a": 7.573, "c": 3.372}, "sites": [["Y", "2c", "1/3", "2/3", 0], ["Hf", "1a", 0, 0, 0], ["Zn", "6k", 0.3267, 0, 0.5]], "relaxed_in": "r²SCAN", "before_relaxation": {"source": "a calculated one from the Alexandria database", "space_group": "P6/mmm", "cell": {"a": 7.678, "c": 3.355}, "sites": [["Y", "2c", "1/3", "2/3", 0], ["Hf", "1a", 0, 0, 0], ["Zn", "6k", 0.3264, 0, 0.5]]}}, "values": {"formation_energy_eV_per_atom": -0.356, "energy_above_hull_meV_per_atom": 42, "cohesive_energy_eV_per_atom": 2.96, "band_gap_eV": 0.0, "states_at_fermi_level_per_eV_per_atom": 0.51, "unenhanced_sommerfeld_coefficient_mJ_per_K2_per_mol_of_atoms": 1.21, "density_g_per_cm3": 7.42, "volume_Å3_per_atom": 18.61, "magnetic_order": "ferromagnetic", "kind_of_order_is_decided_in_this_method": true, "net_moment_μB_per_formula_unit": 0.57, "formation_energy_with_spin_orbit_eV_per_atom": -0.356, "band_gap_with_spin_orbit_eV": 0.0, "dimensions_of_bonding": 3, "is_polar": false, "nearest_neighbours_Å": {"Zn–Zn": 2.47, "Hf–Zn": 2.99, "Y–Zn": 3.06}, "neighbours": {"Y": "12 Zn at 3.06 Å and 2 Y at 3.37 Å", "Hf": "12 Zn at 2.99 Å and 2 Hf at 3.37 Å", "Zn": "3 Zn (2 at 2.47 and 1 at 2.62 Å), 2 Hf at 2.99 Å and 4 Y at 3.06 Å"}, "lowest_mixture_of_other_formulas": [{"formula": "YZn2", "space_group": "Imma", "share_of_atoms": 0.667, "formation_energy_eV_per_atom": -0.453, "structure_is_by_analogy": true}, {"formula": "HfZn2", "space_group": "Fd-3m", "share_of_atoms": 0.333, "formation_energy_eV_per_atom": -0.288, "structure_is_from": "the Materials Project"}], "energy_above_that_mixture_meV_per_atom": 42}, "notes_on_the_results": {"notes": ["DFT often gives a metal weak moments that the real one lacks, so this one's may not be real.", "Its states at the Fermi level have no value with spin–orbit coupling, since the ground state and the further runs with it and without it don't all have the same net moment, which may or may not be the coupling's doing."]}, "run_times": {"relaxation_and_ground_state": ["The learned potential PET-MAD, first guess at the structure, which DFT may not use (9 atoms): 16 s on 4 vCPUs (AMD EPYC).", "r²SCAN single point, 8 runs (9 atoms): from 8 s (275 k-points, light settings) to 33 s (720 k-points, spin-polarised) on 4 vCPUs (AMD EPYC), summing to 2.4 min.", "r²SCAN single point, 5 runs (spin-polarised): from 15 s (18 atoms, 150 k-points, light settings) to 44 s (36 atoms, 75 k-points, light settings) on 16 vCPUs (AMD EPYC), summing to 2.6 min.", "r²SCAN relaxation, 2 runs (9 atoms, spin-polarised): 13 s (275 k-points, 5 steps) and 17 s (735 k-points, 4 steps) on 16 vCPUs (AMD EPYC).", "r²SCAN single point with band energies (9 atoms, 720 k-points, bands at 140 k-points, spin-polarised): 20 s on 16 vCPUs (AMD EPYC).", "r²SCAN single point with density of states (9 atoms, 144 k-points, 1,152-point k-mesh for the density of states, spin-polarised): 13 s on 16 vCPUs (AMD EPYC).", "r²SCAN+SOC single point with density of states (9 atoms, 144 k-points, 1,152-point k-mesh for the density of states): 41 s on 16 vCPUs (AMD EPYC).", "Together these used 80 vCPU-minutes."]}}